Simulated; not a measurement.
{"material": "amorphous Ca₀.₉Sc₀.₁O₁.₀₅ on 4H-SiC", "family": "amorphous insulators on GaN and silicon carbide", "design": {"channel": "4H-SiC", "host": "Ca", "guest": "Sc", "share": 0.1, "nitrogen": 0}, "what": "band alignment of amorphous Ca₀.₉Sc₀.₁O₁.₀₅ on 4H-SiC(0001)", "method": "The line-up is the mean of 7 stacks in r²SCAN, and the insulator's edges are the median of 4 vibrating cells in dielectric-dependent PBE0. All were quenched with the learned potential PET-MAD. The channel's edges are HSE06's, with spin–orbit coupling. The code is our DFT code, but for the channel's lattice and spin–orbit shift and the permittivity, which are VASP's. The interfaces are abrupt, with no interlayer. A stack has a gap if r²SCAN gives it over 0.3 eV at its one k-point. The others are averaged in, and the barriers are unsound if they are the majority. VASP is version 6.6.1, in our patched build r9 for the channel, and our patched build r10 for the permittivity. Stacks and cells of the glass are tested by their structures, with limits of our own, and those that fail are left out of the means. A stack fails if no chain of bonds leads through its insulator, if it holds a molecule of N₂, or if it partly crystallised. A cell of the glass fails for either of the last two reasons, and also counts as partly crystallised if neighbouring cations' bond-order vectors q₆ overlap by over 0.5 on average. One with a bond between two anions is also run in r²SCAN on 2×2×2 k-points, and fails unless it has a gap of at least 0.5 eV there. Any that fail several tests are counted under only one. The method's own check against measurements was made without these tests. PET-MAD gives forces in two ways, as the gradient of its energy and by a quicker direct prediction, which needn't agree with it. The glass alone was quenched with the gradient. The stacks, and the glasses in the method's own check against measurements, were quenched with the direct forces. On average, the middles of the stacks' films are 58% as dense as the glass. The optical permittivity is from r²SCAN in VASP.", "check_against_measurements": {"summary": "Barriers for holes were compared with 18 photoemission values from three groups, mostly of simple oxides on GaN. A change of insulator within one group's values was 0.63 eV off, against 1.03 eV for predicting no change, but among the metal oxides alone it was hardly better than predicting no change. Barriers for electrons failed the same check (1.6 eV off, no better than no change), and oxynitrides, the interface's own dipole and the other properties are unchecked.", "properties": {"barrier for holes": {"bar": "missed, with an error in a change of 0.63 eV, where 0.5 was allowed and predicting no change gives 1.03", "least_change_taken_as_resolved": "0.65 eV"}}, "failed": {"barrier for electrons": "an error in a change of 1.63 eV, against a bar of 0.50 and 1.60 for predicting no change"}}, "known_limit": "Against 12 measured cases on GaN and SiC, ten of this method's conduction edges were within about 0.8 eV, as often high as low. MgO's was about 3 eV too low, and that of an oxide of Al and Ti 1.5 eV too high. So a change in the barrier for electrons between insulators was no better than predicting none.", "caveats": ["By our own rule, a cell is partly crystallised if its cations' strongest Bragg peak is over half a perfect crystal's. Glassy ones have 0.15 to 0.4 of it, and some lie between.", "The hybrid's gaps of these glasses can miss those of real films by about 2 eV either way. Silica's is 9.9 eV against a measured 8.9 (Afanas'ev and Stesmans, 2000), and MgO's barriers on GaN are 2.3 eV for holes and 0.1 for electrons, against a measured 1.2 and 2.8 (Supardan and colleagues, 2019)."], "percent_of_stacks_with_a_gap": null, "channel_gap_ev": 3.137, "values": {"electron_barrier_ev": null, "hole_barrier_ev": null, "insulator_gap_ev": 5.091, "density_g_cm3": 3.019, "optical_permittivity": 3.414}, "standard_errors_of_sampling": {"electron_barrier_ev": null, "hole_barrier_ev": null, "insulator_gap_ev": 0.084, "density_g_cm3": 0.035, "optical_permittivity": 0.023}, "tests_of_the_structures": {"stacks": {"calculated": 10, "passed": 7, "split_apart": 3}, "cells_of_the_glass": {"calculated": 6, "passed": 4, "partly_crystallised": 2}}, "definitions": "The barrier for holes is the channel's valence edge less the insulator's, and that for electrons is the insulator's conduction edge less the channel's. By our own rule, the glass's valence edge passes over one filled level for every 20 anions, which in oxides usually puts it 0.2 to 0.7 eV under the highest, and with nitrogen can put it further. Its conduction edge passes over up to as many empty levels that are spread over fewer than ten atoms.", "notes_on_the_results": {"why_null": "Most of this design's stacks have no gap, so charge can cross their interfaces and pin the line-up. The mean barriers are left null, as are those of each stack with no gap. Values of percent_of_stacks_with_a_gap, electron_barrier_ev and hole_barrier_ev that aren't known to be sound are left out."}, "run_times": ["r²SCAN and HSE06 on the channel's crystal in our DFT code (8 atoms): 8 s on 16 vCPUs (Intel Xeon).", "melt and quench of the insulator on the channel with PET-MAD, 10 runs (295 atoms): 693 to 1,524 s each on 16 vCPUs (AMD EPYC, Intel Xeon).", "r²SCAN relaxation of the stack in our DFT code, 10 runs (391 atoms): 559 to 1,238 s each on 16 vCPUs (AMD EPYC, Intel Xeon).", "melt, quench and vibrations of the glass with PET-MAD, on its energy's gradient, 6 runs (115 atoms): 4,518 to 4,684 s each on 4 vCPUs (AMD EPYC).", "r²SCAN relaxation of the glass in our DFT code, 6 runs (115 atoms): 84 to 730 s each on 16 vCPUs (AMD EPYC, Intel Xeon).", "levels of the glass in our DFT code, once with HSE06 and twice with dielectric-dependent PBE0, 6 runs (115 atoms): 312 to 742 s each on 16 vCPUs (AMD EPYC, Intel Xeon)."]}